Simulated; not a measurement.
{"formula": "Ga2GeSe4", "space_group": "Cccm", "property": "electric field gradients and quadrupole couplings", "method": {"name": "r²SCAN", "program": "dft", "known_error": "In our tests on 74 crystals, 83 quadrupole couplings of various elements lay typically 10% from the measured ones, and within 25% four times in five, though small ones can be far off."}, "notes": ["The gradients are for atoms at rest. Vzz is the tensor's principal value of largest size. A coupling is the size of eQVzz/h, for the isotope's tabulated quadrupole moment Q (Stone, IAEA, INDC(NDS)-0833, 2021). A site's number counts its element's sites in the structure's order.", "The remaining notes are on the crystal's structure and ground state.", "The gap in r²SCAN is typically 20 to 30% too narrow, by our tests."], "caution": "Some of these results are doubtful; see the notes after them.", "structure": {"cell": {"a": 6.282, "b": 10.39, "c": 10.378}, "sites": [["Ga", "8l", 0.002, 0.2659, 0], ["Ge", "4a", 0, 0, 0.25], ["Se", "8k", 0.25, 0.25, 0.1778], ["Se", "8l", 0.2253, 0.926, 0]], "relaxed_in": "r²SCAN", "starting_structure": "a guess, made by putting other elements into another crystal's structure, and relaxing or resizing it with learned potentials"}, "values": {"sites": {"Ga": {"Vzz_1e21_V_per_m2": -2.41, "asymmetry": 0.73, "Vzz_axis": "at 23° to its shortest bond (to Se)", "isotope": "69Ga", "quadrupole_coupling_size_MHz": 9.97, "highest_NQR_line_MHz": 5.41}, "Ge": {"Vzz_1e21_V_per_m2": -1.97, "asymmetry": 0.65, "isotope": "73Ge", "quadrupole_coupling_size_MHz": 9.36, "highest_NQR_line_MHz": 1.51}, "Se1": {"Vzz_1e21_V_per_m2": -12.2, "asymmetry": 0.86}, "Se2": {"Vzz_1e21_V_per_m2": 12.8, "asymmetry": 0.69}}}, "ground_state": {"method": "r²SCAN", "program": "dft", "energy_above_hull_meV_per_atom": 128, "magnetic_order": "none"}, "notes_on_the_results": {"notes": ["By Löwdin's projections, Ga's p orbital along the axis of Vzz holds 0.58 electrons, and the two across it 0.57 each on average. These counts move charge from anions to cations, so they compare only between sites with like neighbours, and to about 0.03 electron. In our tests an imbalance of under 0.2 electron followed the gradient poorly.", "Where the asymmetry is near 1, Vzz's sign and axis say little."]}, "run_times": {"this_property": ["r²SCAN single point with electric field gradients (14 atoms, 108 k-points): 21 s on 4 vCPUs (AMD EPYC).", "r²SCAN single point (14 atoms, 108 k-points): 26 s on 4 vCPUs (AMD EPYC).", "Together these used 3.1 vCPU-minutes."]}}